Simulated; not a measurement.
{"formula": "TmAu2In", "space_group": "Fm-3m", "property": "relaxed structure and formation energy", "method": {"name": "r²SCAN", "program": "our DFT code", "known_error": "On compounds of trivalent lanthanides with 4f in the core in our tests, it missed measured volumes by 1.5% and five formation enthalpies by 0.1 eV per atom on average. Its competing phases and elements may have used one too. Put on one zero, their energies agreed within 0.13 meV per atom in nine of ten, but about one magnetic run in fifty ended in another state."}, "notes": ["A learned potential took the relaxation's first steps, and DFT finished it. No distortion of lower symmetry was looked for, except any that an order of spins or orbitals brings, so the crystal may be unstable against one.", "The values with spin–orbit coupling rest on a further run, with no atom moved. All the others leave it out. The coupling's change in the states at the Fermi level is from a coarse mesh of k-points, which in our tests left it up to 0.06 per eV per atom off.", "The hull is built from a list of measured and predicted phases of these elements, in the same method. Most of those were relaxed by a learned potential and then loosely by DFT, which in a few left the potential's cell as it was.", "The states at the Fermi level are averaged over about 0.1 eV.", "The formation energy is relative to hcp Tm (taken without spin, though weak 5d moments would lower it by about 25 meV per atom), fcc Au and tetragonal In.", "Our list of phases has no other structure of this formula, so none was compared.", "Tm is calculated as trivalent, with its 4f electrons held in the core, so their moment and levels are left out. Its PAW file is pslibrary's, regenerated with an added f projector that was set by agreement with VASP.", "Holding 4f in the core leaves false steps in formation energy from one lanthanide to the next. The energy above the hull mostly cancels these steps. A frozen 4f shell overstates the lanthanides' contraction. In our r²SCAN tests against measured cells, insulators' volumes were typically 2% too large with Pr or Nd and 1 to 2% too small with Dy to Tm, against 0.5% too large with Y, La or Lu.", "Its values with spin–orbit coupling are our DFT code's without it, plus the changes that VASP finds in r²SCAN, since our DFT code can't add it with our PAW files that hold 4f electrons in the core."], "values": {"formation_energy_eV_per_atom": -0.783, "energy_above_hull_meV_per_atom": 0, "band_gap_eV": 0.0, "states_at_fermi_level_per_eV_per_atom": 0.39, "unenhanced_sommerfeld_coefficient_mJ_per_K2_per_mol_of_atoms": 0.91, "density_g_per_cm3": 13.83, "volume_Å3_per_atom": 20.34, "magnetic_order_without_4f_moments": "none", "formation_energy_with_spin_orbit_eV_per_atom": -0.782, "band_gap_with_spin_orbit_eV": 0.0, "states_at_fermi_level_with_spin_orbit_per_eV_per_atom": 0.37, "dimensions_of_bonding": 3, "is_polar": false, "nearest_neighbours_Å": {"Au–In": 2.98, "Tm–Au": 2.98}, "neighbours": {"Tm": "8 Au at 2.98 Å and 6 In at 3.44 Å", "Au": "4 In at 2.98 Å, 4 Tm at 2.98 Å and 6 Au at 3.44 Å", "In": "8 Au at 2.98 Å and 6 Tm at 3.44 Å"}, "lowest_mixture_of_other_formulas": [{"formula": "TmAu2", "space_group": "I4/mmm", "share_of_atoms": 0.5, "formation_energy_eV_per_atom": -0.975, "structure_is_from": "the Materials Project"}, {"formula": "AuIn2", "space_group": "Fm-3m", "share_of_atoms": 0.25, "formation_energy_eV_per_atom": -0.312, "structure_is_from": "the Materials Project"}, {"formula": "TmAuIn", "space_group": "P-62m", "share_of_atoms": 0.25, "formation_energy_eV_per_atom": -0.859, "structure_is_from": "the Materials Project"}], "energy_above_that_mixture_meV_per_atom": -3}, "measured": ["Measured at an unlisted temperature: a = 6.856 Å (Besnus et al., Journal of the Less Common Metals, 1986; COD 1510433). The relaxed volume is 1.0% larger.", "Measured: volume 20.14 Å³/atom (diffraction)."], "structure": {"cell": {"a": 6.879}, "sites": [["Tm", "4a", 0, 0, 0], ["Au", "8c", 0.25, 0.25, 0.25], ["In", "4b", 0.5, 0.5, 0.5]], "relaxed_in": "r²SCAN", "before_relaxation": {"source": "a measured one from the Crystallography Open Database", "space_group": "Fm-3m", "cell": {"a": 6.856}, "sites": [["Tm", "4a", 0, 0, 0], ["Au", "8c", 0.25, 0.25, 0.25], ["In", "4b", 0.5, 0.5, 0.5]]}}, "notes_on_the_results": {"notes": ["The relaxed crystal is itself among the listed phases, one from the Materials Project, and the Materials Project or the COD lists a sample in its space group.", "No lower state came from starting with parallel spins."]}, "run_times": {"relaxation_and_ground_state": ["Our DFT code, r²SCAN single point, 4 runs (4 atoms): from 5 s (7×7×7 k-mesh, spin-polarised, light settings) to 7 s (7×7×7 k-mesh, light settings) on 4 vCPUs, summing to 24 s.", "Our DFT code, r²SCAN relaxation, 2 runs (4 atoms, 4 steps): 7 s (8×8×8 k-mesh) and 12 s (14×14×14 k-mesh) on 4 vCPUs (AMD EPYC).", "Our DFT code, r²SCAN single point with band energies (4 atoms, 8×8×8 k-mesh, bands at 108 k-points): 9 s on 4 vCPUs (AMD EPYC)."]}}